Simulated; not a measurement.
{"formula": "KZnBe3F9", "space_group": "P-6c2", "property": "surface energy and band edges", "of": {"face": "(1 1 -2 0)", "termination": "half a plane of Be2F4, with F at 0.20 Å beneath it as cut"}, "method": {"name": "r²SCAN on a slab, with HSE06 for the band edges that are marked so", "program": "dft", "known_error": "In our tests on ten faces, ionisation energies were on average 0.4 eV off in HSE06 and 0.8 in r²SCAN, and up to 1.1 and 1.7 too low (MgO), and seven faces' affinities 0.3 and 0.4 eV off on average, and up to 0.9 and 1.2; the surface energy is untested."}, "notes": ["The cut parts groups that share a corner in the crystal, and leaves the bridging F on only one of them. Such a face may bond again in a way that wasn't found, and lie much lower.", "The band edges are the crystal's own, and leave out the face's states in the gap.", "The cut leaves half of one plane on each side, and a face that ends in a whole plane can have very different values.", "The cut breaks 11.0 K–F (2.71 to 3.44 Å), 3.7 Be–F (1.57 to 1.58 Å) and 3.7 Zn–F (2.02 Å) bonds per nm², for the two new faces together.", "The slab is bare and stoichiometric. A learned potential (PET-OMat) chose its cut and starting positions, from which r²SCAN relaxed it, with its middle held. A reconstruction may have been missed.", "The remaining notes are on the crystal's structure and ground state.", "The gap of a halide in r²SCAN is typically 25 to 35% too narrow, by our tests."], "caution": "Some of these results are doubtful; see the notes after them.", "values": {"surface_energy_J_per_m2": 0.73, "ionisation_energy_eV": 9.42, "electron_affinity_eV": 2.41, "ionisation_energy_hse06_eV": 10.86, "electron_affinity_hse06_eV": 2.07, "gap_at_face_eV": 5.23, "filled_surface_states_above_valence_top_eV": 1.17, "empty_surface_states_below_conduction_bottom_eV": 0.62, "tensile_surface_stress_averaged_over_directions_N_per_m": 0.7, "outer_atoms_move_out_from_slab_middle_A": {"F": -0.04, "Be": -0.73}}, "structure": {"cell": {"a": 6.566, "c": 9.635}, "sites": [["K", "2a", 0, 0, 0], ["Zn", "2c", "1/3", "2/3", 0], ["Be", "6k", 0.4475, 0.0555, 0.25], ["F", "6k", 0.4237, 0.2833, 0.25], ["F", "12l", 0.0822, 0.4094, 0.1182]], "relaxed_in": "r²SCAN", "starting_structure": "a measured one from the Crystallography Open Database", "slab": {"atoms": 168, "thickness_A": 19.7, "surface_cell": {"a": 9.63, "b": 11.37, "gamma": 90.0}}}, "ground_state": {"method": "r²SCAN", "program": "dft", "energy_above_hull_meV_per_atom": 0, "magnetic_order": "none"}, "notes_on_the_results": {"notes": ["Relaxing moves Be atoms by up to 1.7 Å, so the values are of a face that has rearranged, and may no longer end as it was cut.", "The gap is wider than any in our tests, so the band edges may be off by more than in those.", "Another cut of this face gives 0.68 J/m²."]}, "run_times": {"this_property": ["The learned potential PET-OMat, first guess at the structure, which DFT may not use (28 atoms): 14 s on 4 vCPUs (AMD EPYC).", "The learned potential PET-OMat, screening and relaxations of candidate slabs, 7 runs: from 96 s (at most 128 atoms, 1 face) to 8.6 min (at most 128 atoms, 9 faces) on 16 vCPUs, summing to 31 min.", "r²SCAN single point, 21 runs: from 25 s (56 atoms, 24 k-points) to 33 min (168 atoms, 25 k-points, cell with vacuum) on 16 vCPUs, summing to 83 min.", "r²SCAN single point, 5 runs (28 atoms): from 34 s (48 k-points) to 49 s (56 k-points) on 4 vCPUs (Intel Xeon), summing to 3.5 min.", "r²SCAN relaxation in a fixed cell, 5 runs (cell with vacuum): from 60 s (112 atoms, 4 k-points, 6 steps) to 2.7 min (168 atoms, 4 k-points, 8 steps) on 16 vCPUs, summing to 9.1 min.", "r²SCAN single point with band energies, 2 runs (168 atoms, 6 k-points, bands at 12 k-points, cell with vacuum): 4.2 to 6.0 min each on 16 vCPUs (Intel Xeon).", "r²SCAN single point with band energies, 2 runs (28 atoms, bands at 1 k-point): 12 s (18 k-points) and 16 s (48 k-points) on 4 vCPUs (Intel Xeon).", "HSE06 single point with band energies (28 atoms, 18 k-points, bands at 1 k-point): 26 s on 16 vCPUs (Intel Xeon).", "HSE06 single point, 2 runs (112 atoms, 4 k-points, cell with vacuum): 3.6 to 5.3 min each on 16 vCPUs (Intel Xeon).", "Together these used 38 vCPU-hours.", "These runs were for 9 cuts of its faces together."]}}